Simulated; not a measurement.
{"formula": "CrVSe3", "space_group": "P2_1/m", "property": "magnetocrystalline anisotropy and orbital moments", "method": {"name": "r²SCAN with spin–orbit coupling, in the projected form, by second variation, without the spins' canting", "program": "dft", "known_error": "Our tests hardly cover such a crystal, and so don't give its error. r²SCAN has no unique form for spins that can tilt. On 60 random magnets with small cells, in the DFT code but with older PAW data and coarser k-meshes, the spin–orbit part in its multicollinear form, which we trust less, differed from the projected form's by a median of 21%, and had the other sign for 6."}, "notes": ["In the calculated order, spins are parallel out to 3.16 Å, and opposed in all of the Cr–V pairs at 3.18 Å and in none of the Cr–Cr pairs at 3.56 Å. The real crystal's pattern can be another.", "The anisotropy is for 0 K, and includes the dipolar energy. We haven't tested the orbital moments against measurements.", "An element's sites are numbered as they come in the structure.", "The remaining notes are on the crystal's structure and ground state.", "r²SCAN can choose the wrong magnetic order, or give one to a crystal that really has none."], "caution": "Some of these results are doubtful; see the notes after them.", "structure": {"cell": {"a": 6.422, "b": 3.653, "c": 8.931, "beta": 104.84}, "sites": [["Cr", "2e", 0.2342, 0.25, 0.4903], ["V", "2e", 0.3846, 0.25, 0.8588], ["Se", "2e", 0.5325, 0.25, 0.3399], ["Se", "2e", 0.7563, 0.25, 1.0027], ["Se", "2e", 0.9845, 0.25, 0.6647]], "relaxed_in": "r²SCAN", "starting_structure": "a calculated one from the Alexandria database"}, "values": {"anisotropy_constant_MJ_per_m3": 0.32, "anisotropy_energy_meV_per_magnetic_atom": 0.1, "easy_axis": "b", "hard_axis": "[1 0 −0.37]", "direction_is_clear_of_the_known_error": null, "orbital_moments_μB": {"spins along b": {"Cr": 0.003, "V": -0.02, "Se2": 0.009, "Se3": 0.004}, "spins along [0.94 0 1]": {"Cr": 0.003, "V": -0.015, "Se2": 0.006, "Se3": 0.007}}}, "ground_state": {"method": "r²SCAN", "program": "dft", "energy_above_hull_meV_per_atom": 17, "magnetic_order": "antiferromagnetic"}, "notes_on_the_results": {"notes": ["These values may be far off, even in sign, since it is an insulator whose V has 1 of one spin's d orbitals, and none of the other's, over 80% full.", "Spin–orbit coupling is added to the collinear state by second variation. In r²SCAN the spin moments within atomic spheres are Cr ±2.86, V ±1.80, Se2 ±0.12, Se3 ±0.10 μB. The magnetic atoms are taken to be those of Cr and V. Without spin–orbit coupling, and on a rough k-mesh, the gap is about 0.5 eV.", "The easiest direction comes out as b. Spins along [0.94 0 1] cost 0.101 meV per magnetic atom more, and along [1 0 −0.37], the hardest, 0.162. The barrier between the first two is K = 0.320 MJ/m³, to within about 0.001 from the k-points and their smearing. In our tests on insulators semilocal functionals have missed by as much as this K, so which direction is easiest is in some doubt.", "In meV per magnetic atom, the energy along [0.94 0 1] less that along b is made of +0.059 from spin–orbit coupling in second variation and +0.042 from the dipolar fields between the atoms (without a sample's shape). Half the change in each element's spin–orbit energy is Cr −0.003, V +0.000, Se +0.060. That splits what two elements cause together equally between them, and would add up to the first part if second order were exact.", "Orbital moments are means over a site's atoms, projected on orthogonalised (Löwdin) atomic orbitals, in second variation, and positive where parallel to the atom's spin.", "The dipolar part is summed over the spin density of the run without spin–orbit coupling. It leaves out each atom's field on itself, taking an atom to be all the points that lie nearest to it.", "In its projected form, r²SCAN sees the spin density only along the direction that is being tested, so a tilt of the spins away from that direction has no exchange field. Symmetry lets the spins cant when they lie along some of these directions. The projected form leaves out the energy of that canting, which can exceed the whole anisotropy, and reverse its sign. Second variation in the multicollinear form, which includes canting but can also give an ion a false anisotropy, above all one of spin ½, would make the whole energy along [0.94 0 1] less that along b +0.071 meV per magnetic atom, in place of +0.101.", "The finest k-mesh has 384 points, with a smearing of 0.05 eV. The directions are compared by their free energies at that smearing. The PAW data and the cutoff, of 528 eV, are the defaults of the DFT code.", "The remaining notes are on the crystal's structure and ground state.", "Without a U, the gap in r²SCAN of a compound with moments on an open d shell can be several times too narrow."]}, "run_times": {"this_property": ["r²SCAN single point (20 atoms, 48 k-points, spin-polarised): 59 s on 8 vCPUs (Intel Xeon).", "NumPy and SciPy, dipolar sum over the spin density: 20 s on 8 vCPUs (Intel Xeon).", "r²SCAN single point with force-theorem magnetic anisotropy, continued from the converged state, 3 runs (20 atoms, 48 k-points, spin-polarised): from 2.6 min to 11 min (384-point k-mesh for the non-self-consistent bands) on 8 vCPUs (Intel Xeon), summing to 22 min.", "Together these used 3.1 vCPU-hours."]}}